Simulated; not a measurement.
{"formula": "Pd3Au2Zn2", "space_group": "R-3m", "property": "Mössbauer parameters", "of": {"nucleus": "197Au"}, "method": {"name": "r²SCAN", "program": "dft", "known_error": "Those of linear gold(I) were 11 to 38% too small, and those of square-planar gold(III) up to 1.9 mm/s off, most of all where the measured one is near zero."}, "notes": ["Spin–orbit coupling is left out, which can move the gradients at and beside Au. In our tests it moved some heavy elements' by next to nothing, and Bi's in Bi₂Se₃ by over half."], "caution": "The crystal's structure or ground state is in some doubt; see the notes after the results.", "structure": {"cell": {"a": 4.308, "c": 21.086}, "sites": [["Pd", "3a", 0, 0, 0], ["Pd", "6c", 0, 0, 0.2629], ["Au", "6c", 0, 0, 0.1318], ["Zn", "6c", 0, 0, 0.3866]], "relaxed_in": "r²SCAN", "starting_structure": "a calculated one from the Alexandria database"}, "values": {"sites": {"Au": {"isomer_shift_mm_per_s": null, "quadrupole_splitting_mm_per_s": -0.82, "Vzz_1e21_V_per_m2": -7.77, "asymmetry": 0.01, "Vzz_axis": "along c (towards a neighbouring Pd)"}}}, "ground_state": {"method": "r²SCAN", "program": "dft", "energy_above_hull_meV_per_atom": 85, "magnetic_order": "none"}, "notes_on_the_results": {"notes": ["The parameters are for atoms at rest. Velocities are for the γ ray of 77.3 keV. The splitting has the sign of eQVzz, for the ground level's tabulated quadrupole moment Q of +547 mb (Stone, IAEA, INDC(NDS)-0833, 2021).", "At Au the isomer shift comes out as +1.15 mm/s.", "At Au, a coarser mesh of k-points changes the quadrupole splitting by 0.07 mm/s.", "By Löwdin's projections in the DFT code, Au's d orbitals hold 9.79 electrons, and dxy + dx²−y² − (dxz + dyz)/2 − dz² is +0.03, with z along the axis of Vzz. These counts move charge from anions to cations, so they compare only between sites with like neighbours, and to about 0.03 electron. A positive imbalance makes Vzz more positive, but uneven p orbitals, which aren't counted, often outweigh it.", "The isomer shift is against a source in Pt, from the density at the nucleus by a straight line that is fitted to the measured shifts of 12 sites. It misses those by nearly a fifth of their range, so the shift isn't given as a value.", "The remaining notes are on the crystal's structure and ground state.", "The crystal's relaxation moved far from the starting structure.", "The crystal's relaxation began in space group C2/m with 7 atoms in the primitive cell, and ended within 0.03 Å of the higher symmetry of space group R-3m."]}, "run_times": {"this_property": ["r²SCAN single point with electric field gradients (7 atoms, 3,610 k-points): 60 s on 16 vCPUs (Intel Xeon).", "r²SCAN single point with electric field gradients on a coarser k-mesh as a check (7 atoms, 1,728 k-points): 1.9 min on 4 vCPUs (Intel Xeon).", "r²SCAN single point (7 atoms, 800 k-points): 21 s on 16 vCPUs (Intel Xeon).", "Together these used 29 vCPU-minutes."]}}